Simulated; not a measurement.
{"formula": "NbC", "space_group": "Fm-3m", "property": "dilute substitutional solute", "of": {"solute": "Al"}, "method": {"name": "r²SCAN supercell, relaxed in a fixed cell and corrected for its strain", "program": "dft", "known_error": "In pure non-magnetic metals, plain r²SCAN missed 22 measured heats of solution by 0.13 eV on average and up to 0.5, 32 changes of volume by 0.6 Å³ and up to 3.8, with transition metals' the worst, and 18 bindings with a vacancy by 0.07 eV and up to 0.2, and all three heats at saturation were 0.3 to 0.7 eV too high; no compound was checked."}, "notes": ["One atom of Al took the place of one of Nb or C in a supercell of 54 atoms that repeats every 9.5 Å, and the atoms were relaxed in the fixed cell. Each of two unlike sites was calculated."], "values": {"replaces": "Nb", "heat_of_solution_from_its_element_eV": 0.45, "chemical_potential_of_the_replaced_atom_for_that_heat_from_its_element_eV": -1.29, "heat_of_solution_at_saturation_eV": 0.84, "change_of_volume_Å3_per_solute_atom": -3.0, "strongest_binding_with_a_neighbouring_vacancy_that_is_not_rare_at_that_chemical_potential_eV": -0.06, "that_vacancy_is_of": "C"}, "structure": {"cell": {"a": 4.482}, "sites": [["Nb", "4a", 0, 0, 0], ["C", "4b", 0.5, 0.5, 0.5]], "relaxed_in": "r²SCAN", "starting_structure": "a measured one from the Crystallography Open Database"}, "ground_state": {"method": "r²SCAN", "program": "dft", "energy_above_hull_meV_per_atom": 7, "magnetic_order": "none"}, "notes_on_the_results": {"notes": ["Its heat of solution on Nb is 0.45 eV, counted from fcc Al (space group Fm-3m). That is for the growth of the host that favours the solute most, with a chemical potential, counted from the element at 0 K, of −1.29 eV for Nb, in equilibrium with elemental C and solid Nb₆C₅ (structure by analogy). The heat would be 4.84 eV on C, in the growth that favours each. At saturation the heat on Nb is 0.84 eV, with chemical potentials, counted from the elements at 0 K, of −0.39 eV for Al and −1.29 eV for Nb, in equilibrium with elemental C, solid Nb₆C₅ (structure by analogy) and solid Al₄C₃ from the Materials Project. That heat depends on how stable solid Nb₆C₅ really is, for which only a predicted structure was used. The higher the heat at saturation, the less dissolves.", "With the Al on Nb, relaxing moves the nearest atoms: 6 C by 0.05 Å inwards. The Al stays on the site, and as nearest neighbours has 6 C at 2.19 Å. By the cell's stress and the host's bulk modulus, each atom of Al would shrink the crystal by 3.0 Å³, or 27% of a mean atom's volume. This state has no moments, and no run started with one on the solute.", "On C the Al would change the volume by +11.9 Å³, and has 6 Nb at 2.43 Å.", "Its binding energy with a vacancy of C at 2.24 Å is −0.06 eV, so they repel. There the Al, which is on Nb, moves 0.10 Å away from the empty site. With other neighbours it is −0.42 eV for Nb at 3.17 Å. Each is counted from the solute and the vacancy in cells of their own, with every cell corrected for its strain. A lone vacancy takes 0.23 eV on C and 2.91 eV on Nb, in the growth for which the heat of solution is given. A kind that takes over 0.3 eV more than the cheapest is rare, and its binding doesn't count.", "No site between the atoms was calculated. Each cell was relaxed again after the Al, or a lone vacancy's neighbour, had been pushed 0.3 Å off its place, so that no symmetry could hold it. That gained no more than 0.02 eV. A lower form may still have been missed. Zero-point motion and the entropy of vibrations are left out."]}, "run_times": {"this_property": ["Choice of a supercell: 3 s on 16 vCPUs (Intel Xeon).", "r²SCAN single point (2 atoms, 18×18×18 k-mesh): 5 s on 4 vCPUs (AMD EPYC).", "r²SCAN single point, 2 runs (2 atoms, 18×18×18 k-mesh): 5 s each on 4 vCPUs (AMD EPYC).", "r²SCAN single point, 14 runs: from 10 s (53 atoms, 3×3×3 k-mesh, spin-polarised) to 63 s (54 atoms, 6×6×6 k-mesh) on 16 vCPUs (AMD EPYC), summing to 5.8 min.", "r²SCAN relaxation in a fixed cell, 18 runs (3×3×3 k-mesh): from 9 s (54 atoms, 5 steps) to 59 s (53 atoms, 6 steps) on 16 vCPUs (AMD EPYC), summing to 7.0 min.", "Together these used 3.4 vCPU-hours.", "Its runs, timed or not, include those on the perfect crystal, but not any shared ones behind its elements' energies and its competing phases."]}}